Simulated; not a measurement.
{"formula": "CdSO4", "space_group": "Pmn2_1", "property": "relaxed structure and ground state", "method": {"name": "r²SCAN+rVV10", "program": "dft", "in_general": "The crystal is relaxed with density functional theory in a plane-wave PAW code, using r²SCAN+rVV10, with spin. That is r²SCAN, a meta-GGA functional, with the nonlocal rVV10 term for dispersion forces. DFT starts from a learned potential's guess (PET-MAD or PET-OMat) where that lies near the starting structure, and from the starting structure too where the guess goes far. A few collinear magnetic orders are tried wherever a moment survives, and the relaxation keeps the starting symmetry unless such an order lowers it. All this is at 0 K, for perfectly ordered crystals, without zero-point energy, spin–orbit coupling or a Hubbard U.", "caveats": ["This is the usual orthorhombic CdSO₄. We have no sound structure of the trigonal form that has also been reported."]}, "structure": {"cell": {"a": 6.578, "b": 4.659, "c": 4.69}, "sites": [["Cd", "2a", 0, 0.1447, 0], ["S", "2a", 0, 0.6622, 0.4853], ["O", "2a", 0, 0.3508, 0.4289], ["O", "2a", 0, 0.6982, 0.7988], ["O", "4b", 0.1795, 0.8025, 0.3529]], "relaxed_in": "r²SCAN+rVV10", "starting_structure": "a measured one from the Crystallography Open Database", "before_relaxation": {"space_group": "Pmn2_1", "cell": {"a": 6.558, "b": 4.698, "c": 4.719}, "sites": [["Cd", "2a", 0, 0.1416, 0], ["S", "2a", 0, 0.6657, 0.4806], ["O", "2a", 0, 0.36, 0.4203], ["O", "2a", 0, 0.7009, 0.7921], ["O", "4b", 0.1798, 0.8052, 0.3513]]}}, "values": {"volume_Å3_per_atom": 11.98, "density_g_per_cm3": 4.82, "formation_energy_eV_per_atom": -1.585, "cohesive_energy_eV_per_atom": 4.22, "band_gap_eV": 4.03, "least_direct_gap_eV": 4.39, "magnetic_order": "none"}, "measured": ["Measured at an unlisted temperature: a = 6.558 Å, b = 4.698 Å and c = 4.719 Å (Zeitschrift für Kristallographie 153, 121, 1980; COD 8103529). The relaxed volume is 1.1% smaller. In the measured cell, the relaxed fractional coordinates put every atom within 0.05 Å of its measured place."], "notes_on_the_results": {"notes": ["Relaxed CdSO₄: space group Pmn2_1, 12 atoms in the primitive cell, 11.98 Å³ per atom, 4.82 g/cm³", "Neighbours: Cd has 8 O (4 at 2.23 to 2.28 and 4 at 2.58 to 2.85 Å). S has 4 O (1 at 1.47, 1 at 1.48 and 2 at 1.49 Å). O1 has 1 S at 1.47 Å and 2 Cd at 2.23 and 2.85 Å. O2 has 1 S at 1.48 Å and 2 Cd at 2.28 and 2.75 Å. O3 has 1 S at 1.49 Å and 2 Cd at 2.23 and 2.58 Å.", "Formation energy: −1.585 eV per atom, from hcp Cd (space group P6_3/mmc), orthorhombic S₈ (space group Fddd) and O₂ molecules.", "Magnetism: no moments survive from a start with parallel spins.", "Band gap (r²SCAN+rVV10): 4.03 eV, indirect, from the zone-boundary point k = (0, 0.5, 0) to Γ. The least direct gap is 4.39 eV, at Γ. Here k is in the reciprocal axes of the conventional cell."]}, "run_times": {"this_calculation": ["r²SCAN+rVV10 single point, 2 runs (12 atoms): 13 s (280 k-points) and 14 s (72 k-points, spin-polarised) on 4 vCPUs (AMD EPYC).", "r²SCAN+rVV10 relaxation (12 atoms, 72 k-points, 7 steps): 16 s on 4 vCPUs (AMD EPYC).", "r²SCAN+rVV10 single point with band energies (12 atoms, 72 k-points, bands at 103 k-points): 9 s on 16 vCPUs (Intel Xeon).", "r²SCAN+rVV10 single point with band energies (12 atoms, 72 k-points, bands at 18 k-points): 7 s on 4 vCPUs (AMD EPYC).", "Together these used 5.7 vCPU-minutes."]}}